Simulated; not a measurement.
{"formula": "YZrGa6", "space_group": "P4/mmm", "property": "electric field gradients and quadrupole couplings", "method": {"name": "r²SCAN", "program": "dft", "known_error": "In our tests on 74 crystals, 83 quadrupole couplings of various elements lay typically 10% from the measured ones, and within 25% four times in five, though small ones can be far off."}, "notes": ["The gradients are for atoms at rest. Vzz is the tensor's principal value of largest size. A coupling is the size of eQVzz/h, for the isotope's tabulated quadrupole moment Q (Stone, IAEA, INDC(NDS)-0833, 2021). A site's number counts its element's sites in the structure's order."], "caution": "Some of these results are doubtful; see the notes after them.", "structure": {"cell": {"a": 4.162, "c": 8.338}, "sites": [["Y", "1a", 0, 0, 0], ["Zr", "1b", 0, 0, 0.5], ["Ga", "1c", 0.5, 0.5, 0], ["Ga", "1d", 0.5, 0.5, 0.5], ["Ga", "4i", 0, 0.5, 0.2568]], "relaxed_in": "r²SCAN", "starting_structure": "a calculated one from the Alexandria database"}, "values": {"sites": {"Y": {"Vzz_1e21_V_per_m2": 2.54, "asymmetry": 0.0}, "Zr": {"Vzz_1e21_V_per_m2": -2.73, "asymmetry": 0.0, "isotope": "91Zr", "quadrupole_coupling_size_MHz": 11.6, "highest_NQR_line_MHz": 3.48}, "Ga1": {"Vzz_1e21_V_per_m2": 7.32, "asymmetry": 0.0, "Vzz_axis": "along c", "isotope": "69Ga", "quadrupole_coupling_size_MHz": 30.3, "highest_NQR_line_MHz": 15.1}, "Ga2": {"Vzz_1e21_V_per_m2": 7.93, "asymmetry": 0.0, "Vzz_axis": "along c", "isotope": "69Ga", "quadrupole_coupling_size_MHz": 32.8, "highest_NQR_line_MHz": 16.4}, "Ga3": {"Vzz_1e21_V_per_m2": 7.6, "asymmetry": 0.05, "Vzz_axis": "at right angles to c", "isotope": "69Ga", "quadrupole_coupling_size_MHz": 31.4, "highest_NQR_line_MHz": 15.7}}}, "ground_state": {"method": "r²SCAN", "program": "dft", "energy_above_hull_meV_per_atom": 41, "magnetic_order": "none"}, "notes_on_the_results": {"notes": ["By Löwdin's projections, Ga1's p orbital along the axis of Vzz holds 0.56 electrons, and the two across it 0.72 each on average; Ga2's p orbital along the axis of Vzz holds 0.57 electrons, and the two across it 0.74 each on average; Ga3's p orbital along the axis of Vzz holds 0.57 electrons, and the two across it 0.73 each on average. These counts move charge from anions to cations, so they compare only between sites with like neighbours, and to about 0.03 electron. In our tests an imbalance of under 0.2 electron followed the gradient poorly.", "At Y and Zr, a coarser mesh of k-points may change the gradient by up to a quarter, or by 0.04 × 10²¹ V/m² where it is small."]}, "run_times": {"this_property": ["r²SCAN single point with electric field gradients (8 atoms, 2,744 k-points): 13 s on 16 vCPUs (AMD EPYC).", "r²SCAN single point with electric field gradients (8 atoms, 1,280 k-points): 24 s on 4 vCPUs (AMD EPYC).", "r²SCAN single point (8 atoms, 576 k-points): 20 s on 4 vCPUs (AMD EPYC).", "Together these used 6.4 vCPU-minutes."]}}